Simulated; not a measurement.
{"formula": "MgRh4Zn2Al", "space_group": "P4/mmm", "property": "orbital make-up of the electronic states", "method": {"name": "r²SCAN, with Löwdin's projections of the states", "program": "our DFT code", "known_error": "In our tests on 61 crystals, our DFT code and VASP agreed within 0.05 eV on a centre and 1 point on a share nine times in ten, but another choice of orbitals often changes a share by 10 to 60% of itself, and typically moves a centre by 0.1 eV, or by 0.3 for an early metal's d and 0.7 for a metal's p."}, "notes": ["Our DFT code projects the states on free atoms' orbitals, made orthogonal by Löwdin's method, and our own script averages over energy, so counts and shares are approximate.", "A shell's centre is the mean energy of the middle 80% of its filled states, over all its element's atoms, and its marks are the means around their 10% and 90% points. Its count includes its share of the bonds, so a formally empty shell has one too.", "In our tests against measurement (in arXiv:1505.05245 and arXiv:2007.11150), r²SCAN put the d states of Zn and Cd 1.6 to 3.2 eV too high.", "Energies are from the Fermi level, and states are counted down to −12 eV, or −17 for Zn 3d and Al 3p. A shell may have gaps between its marks, so its centre is a mean and needn't be a level. Weight in a distant band can pull a mark far out, and the centre too.", "Densities of states are of both spins, and are converged to about 5%, except beside narrow peaks and in dips. Those at the Fermi level are averaged over about 0.1 eV, so beside a steep edge they take in its tail.", "The rest of the states lies in shells that aren't named, such as most elements' outer s, or in no orbital, as between the atoms. Most metals' empty p shells aren't projected on, so their neighbours' counts and shares take in part of that weight."], "values": {"filled_shells": {"Rh 4d": {"electrons_per_atom": 8.7, "centre_eV": -2.09, "lower_mark_eV": -4.4, "upper_mark_eV": -0.6}, "Zn 3d": {"electrons_per_atom": 10.0, "centre_eV": -6.74, "lower_mark_eV": -6.9, "upper_mark_eV": -5.9}, "Al 3p": {"electrons_per_atom": 2.3, "centre_eV": -3.69, "lower_mark_eV": -6.6, "upper_mark_eV": -0.8}}, "states_at_the_fermi_level_per_eV_per_atom": 0.37, "mean_states_per_eV_per_atom_in_ranges_from_the_fermi_level": {"−1.5 to 0 eV": 1.22, "−0.3 to 0 eV": 0.43, "0 to 0.3 eV": 0.35, "0 to 1.5 eV": 0.22}, "shares_at_the_fermi_level_percent": {"Rh 4d": 68, "Al 3p": 7, "Zn 3d": 1, "the rest": 23}, "states_at_the_fermi_level_per_eV_per_atom_of_its_element": {"Rh 4d": 0.51, "Zn 3d": 0.019, "Al 3p": 0.21}}, "structure": {"cell": {"a": 4.242, "c": 6.03}, "sites": [["Mg", "1a", 0, 0, 0], ["Rh", "4i", 0, 0.5, 0.2586], ["Zn", "1b", 0, 0, 0.5], ["Zn", "1c", 0.5, 0.5, 0], ["Al", "1d", 0.5, 0.5, 0.5]], "relaxed_in": "r²SCAN", "starting_structure": "a calculated one from the Open Quantum Materials Database"}, "ground_state": {"method": "r²SCAN", "program": "our DFT code", "energy_above_hull_meV_per_atom": 2, "magnetic_order": "none"}, "notes_on_the_results": {"notes": ["Within 1.5 eV of the Fermi level the density of states, per eV and atom and averaged over about 0.1 eV, is highest (1.69) at −1.00 eV. It stays above half of that from −2.12 to −0.38 eV, which reaches beyond those 1.5 eV. Within 1.5 eV of the Fermi level it is lowest (0.13) at +0.90 eV."]}, "run_times": {"this_property": ["Our DFT code, r²SCAN single point with density of states (8 atoms, 486 k-points, 2,816-point k-mesh for the density of states): 14 s on 16 vCPUs (AMD EPYC)."]}}